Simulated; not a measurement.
{"formula": "SnB2S4", "space_group": "Cccm", "property": "electric field gradients and quadrupole couplings", "method": {"name": "r²SCAN", "program": "dft", "known_error": "In our tests on 74 crystals, 83 quadrupole couplings of various elements lay typically 10% from the measured ones, and within 25% four times in five, though small ones can be far off."}, "notes": ["The gradients are for atoms at rest. Vzz is the tensor's principal value of largest size. A coupling is the size of eQVzz/h, for the isotope's tabulated quadrupole moment Q (Stone, IAEA, INDC(NDS)-0833, 2021). A site's number counts its element's sites in the structure's order.", "Spin–orbit coupling is left out, which can move the gradients at and beside Sn. In our tests it moved some heavy elements' by next to nothing, and Bi's in Bi₂Se₃ by over half.", "The remaining notes are on the crystal's structure and ground state.", "The gap in r²SCAN is typically 20 to 30% too narrow, by our tests."], "caution": "Some of these results are doubtful; see the notes after them.", "values": {"sites": {"Sn": {"Vzz_1e21_V_per_m2": 4.03, "asymmetry": 0.36}, "B": {"Vzz_1e21_V_per_m2": -0.069, "asymmetry": 0.42, "Vzz_axis": "at 38° to its shortest bond (to S)", "isotope": "11B", "quadrupole_coupling_size_MHz": 0.068, "highest_NQR_line_MHz": 0.035}, "S1": {"Vzz_1e21_V_per_m2": 7.93, "asymmetry": 0.96, "isotope": "33S", "quadrupole_coupling_size_MHz": 13.3, "highest_NQR_line_MHz": 7.6}, "S2": {"Vzz_1e21_V_per_m2": 8.11, "asymmetry": 0.94, "isotope": "33S", "quadrupole_coupling_size_MHz": 13.6, "highest_NQR_line_MHz": 7.73}}}, "structure": {"cell": {"a": 5.167, "b": 10.068, "c": 10.076}, "sites": [["Sn", "4a", 0, 0, 0.25], ["B", "8l", 0.0004, 0.2542, 0], ["S", "8k", 0.25, 0.25, 0.1428], ["S", "8l", 0.2439, 0.8923, 0]], "relaxed_in": "r²SCAN", "starting_structure": "a calculated one, made by putting other elements into a structure from the Materials Project or the Crystallography Open Database and relaxing it with the learned potential PET-OMat"}, "ground_state": {"method": "r²SCAN", "program": "dft", "energy_above_hull_meV_per_atom": 47, "magnetic_order": "none"}, "notes_on_the_results": {"notes": ["By Löwdin's projections, B's p orbital along the axis of Vzz holds 0.74 electrons, and the two across it 0.77 each on average. These counts move charge from anions to cations, so they compare only between sites with like neighbours, and to about 0.03 electron. In our tests an imbalance of under 0.2 electron followed the gradient poorly.", "Where the asymmetry is near 1, Vzz's sign and axis say little.", "The remaining notes are on the crystal's structure and ground state.", "Another structure of this formula, one built by analogy with a form of SrB₂S₄, in space group P2_1/c, lies 27 meV per atom below the crystal."]}, "run_times": {"this_property": ["r²SCAN single point with electric field gradients (14 atoms, 144 k-points): 8 s on 4 vCPUs (AMD EPYC).", "r²SCAN single point (14 atoms, 144 k-points): 12 s on 4 vCPUs (AMD EPYC).", "Together these used 80 vCPU-seconds."]}}